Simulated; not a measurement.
{"formula": "KCuThSe2S", "space_group": "Cmcm", "property": "effective masses", "method": {"name": "r²SCAN+rVV10 without spin–orbit coupling or phonons, as the bare bands' conductivity masses, averaged over each edge's carriers at 300 K", "program": "The DFT code and BoltzTraP2 26.3.1", "known_error": "We have no test on the bands of thorium, whose masses depend strongly on the functional."}, "notes": ["A carrier's mass is the harmonic mean over directions.", "The distance to the next band is the least at one k-point, among the states within 0.1 eV of the edge.", "In reality an actinide's 5f bands are much changed by spin–orbit coupling and by correlation, which are left out, so the figures for any edge that is made of them are only a rough guide.", "Coordinates of k are in the reciprocal axes of the conventional cell.", "The remaining notes are on the crystal's structure and ground state.", "r²SCAN+rVV10 puts Cu's and Ag's filled d levels too high, so such a compound's gap is typically 0.6 to 1.1 eV too narrow, and can close."], "values": {"electron_mass_mₑ": 0.86, "electron_masses_by_direction_mₑ": {"along a": 0.55, "along b": 0.94, "along c": 1.6}, "electron_density_of_states_mass_mₑ": 0.91, "effective_density_of_conduction_states_at_300_K_per_cm3": 2.2e+19, "conduction_bottom_at": "zone-boundary point k = (0, 1, 0)", "distance_to_the_next_conduction_band_eV": 0.22, "hole_mass_mₑ": 2.4, "hole_masses_by_direction_mₑ": {"along a": 1.2, "along c": 3.4, "along b": 6.1}, "hole_density_of_states_mass_mₑ": 2.9, "effective_density_of_valence_states_at_300_K_per_cm3": 1.2e+20, "valence_top_at": "Γ", "distance_to_the_next_valence_band_eV": 0.0}, "structure": {"cell": {"a": 4.15, "b": 14.058, "c": 10.633}, "sites": [["K", "4c", 0, 0.2654, 0.25], ["Cu", "4c", 0, 0.5328, 0.25], ["Th", "4a", 0, 0, 0], ["Se", "8f", 0, 0.3641, 0.5652], ["S", "4c", 0, 0.9419, 0.25]], "relaxed_in": "r²SCAN+rVV10", "starting_structure": "a calculated one from the Open Quantum Materials Database"}, "ground_state": {"method": "r²SCAN+rVV10", "program": "dft", "energy_above_hull_meV_per_atom": 0, "magnetic_order": "none"}, "run_times": {"this_property": ["r²SCAN+rVV10 single point with band energies, 6 runs (12 atoms, 48 k-points): from 7 s (bands at 42 k-points) to 23 s (bands at 320 k-points) on 16 vCPUs (AMD EPYC), summing to 86 s.", "BoltzTraP2, band interpolation and Boltzmann transport (12 atoms, 9 bands, 564 irreducible k-points): 13 s on 4 vCPUs (Intel Xeon).", "Together these used 24 vCPU-minutes."]}}